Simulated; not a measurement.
{"formula": "CeYH2Cl4", "space_group": "P-6m2", "property": "effective masses", "method": {"name": "r²SCAN+rVV10 without spin–orbit coupling or phonons, as the bare bands' conductivity masses, averaged over each edge's carriers at 300 K", "program": "The DFT code and BoltzTraP2 26.3.1"}, "notes": ["A carrier's mass is the harmonic mean over directions.", "The distance to the next band is the least at one k-point, among the states within 0.1 eV of the edge.", "The masses are averaged over magnetic domains.", "The moments are held in their order, which a real crystal may have lost at 300 K. Another order, even of nearly the same energy, can halve or double a heavy mass.", "Values are capped at 50 mₑ. A heavier mass is only rough, and the interpolation's noise can make it far too light.", "The magnetic cell is 4 times as large as the crystal's primitive cell. That folds the bands, so the next band can be the same one, brought from another wavevector.", "The remaining notes are on the crystal's structure and ground state.", "r²SCAN leaves the 4f electron of trivalent Ce at the Fermi level, which can make an insulator a metal. A partly filled 4f shell has several states in r²SCAN, and a calculation can end in one that is up to 0.1 eV per atom above the lowest.", "r²SCAN+rVV10 can choose the wrong magnetic order, or give one to a crystal that really has none."], "caution": "Some of these results are doubtful; see the notes after them.", "values": {"electron_mass_mₑ": "over 50", "electron_masses_by_direction_mₑ": {"in the ab plane": "over 50", "along c": "over 50"}, "electron_density_of_states_mass_mₑ": 26, "effective_density_of_conduction_states_at_300_K_per_cm3": 3.4e+21, "distance_to_the_next_conduction_band_of_its_spin_eV": 0.0, "hole_mass_mₑ": "over 50", "hole_masses_by_direction_mₑ": {"in the ab plane": "over 50", "along c": "over 50"}, "hole_density_of_states_mass_mₑ": 22, "effective_density_of_valence_states_at_300_K_per_cm3": 2.5e+21, "distance_to_the_next_valence_band_of_its_spin_eV": 0.0}, "structure": {"cell": {"a": 3.848, "c": 12.921}, "sites": [["Ce", "1a", 0, 0, 0], ["Y", "1b", 0, 0, 0.5], ["H", "1c", "1/3", "2/3", 0], ["H", "1f", "2/3", "1/3", 0.5], ["Cl", "2h", "1/3", "2/3", 0.3673], ["Cl", "2i", "2/3", "1/3", 0.1407]], "relaxed_in": "r²SCAN+rVV10", "starting_structure": "a calculated one from the Open Quantum Materials Database"}, "ground_state": {"method": "r²SCAN+rVV10", "program": "dft", "energy_above_hull_meV_per_atom": 22, "magnetic_order": "antiferromagnetic", "kind_of_order_is_decided_in_this_method": false}, "notes_on_the_results": {"notes": ["Electrons: 92 mₑ in the ab plane and over 4500 along c, with a harmonic mean of 140. Their density-of-states mass, with all bands and valleys, is 26.3 mₑ. At the edge's own wavevector, the next band of its spin lies 0.06 eV higher. Among the states within 0.1 eV of the edge, that vertical distance falls to zero.", "Holes: 140 mₑ in the ab plane and over 12000 along c, with a harmonic mean of 200. Their density-of-states mass, with all bands and valleys, is 21.8 mₑ. At the edge's own wavevector, the next band of its spin lies 0.05 eV lower. Among the states within 0.1 eV of the edge, that vertical distance falls to zero.", "The gap of these bands, 0.93 eV, is well under HSE06's, 4.14, so their edges may be other states than the real ones, or have other shapes.", "The conduction band may be cerium's 4f, which r²SCAN misplaces.", "The remaining notes are on the crystal's structure and ground state.", "The magnetic order is undecided, since the states that were compared may fill their orbitals differently.", "Beside the open 4f shell of trivalent Ce, the gap in r²SCAN+rVV10 usually opens at the 4f levels, and one of this size was typically a third of HSE06's in our tests."], "on_the_method": {"known_error": "We have no test on magnets or on bands as narrow as its electrons' and holes', whose masses depend strongly on the functional, and whose real carriers often hop as small polarons."}}, "run_times": {"this_property": ["r²SCAN+rVV10 single point with band energies, 5 runs (32 atoms, 64 k-points, spin-polarised): from 2.1 min (bands at 2 k-points) to 14 min (bands at 320 k-points) on 16 vCPUs, summing to 38 min.", "BoltzTraP2, band interpolation and Boltzmann transport (32 atoms, 16 bands, 38 irreducible k-points): 3 s on 4 vCPUs (AMD EPYC).", "Together these used 10 vCPU-hours."]}}